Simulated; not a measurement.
{"formula": "TiSe", "space_group": "P6_3/mmc", "property": "lattice thermal conductivity", "of": {"temperature_K": 300}, "method": {"name": "harmonic phonons by finite displacements in r²SCAN", "program": "Our DFT code for the forces and phonopy 4.13 for the interpolation, with our own scripts for the force constants and sums", "known_error": "In our tests of r²SCAN, 11 of 136 crystals with a measured structure had an imaginary mode, and in 7 crystals whose lowest mode was at 20i to 73i cm⁻¹, VASP's lay within 9 cm⁻¹ of it."}, "notes": ["Its magnetic state has less symmetry than its space group, as has any distortion that comes with it, which can split modes, and where it makes two kinds of one named point, the softer is listed.", "The electrons are smeared by 0.15 eV, which weakens any anomaly that comes from the Fermi surface.", "The k-points can move a metal's low modes far: in our tests a denser mesh raised one by half in one metal, and made a large imaginary one real in another.", "The spectrum is that of this magnetic state, and weak moments that the real metal lacks could hide an instability.", "The remaining notes are on the crystal's structure and ground state.", "A real form can lie above another if it is made at high pressure or temperature. DFT can also misrank two forms, as r²SCAN puts rutile above anatase, and hcp Co above bcc.", "A non-collinear magnetic order, of which none was calculated, may be lower.", "Without a U, r²SCAN can turn an insulating sulfide or selenide with moments into a metal, as r²SCAN did GaV₄S₈ in our tests, though most such metals had no gap in HSE06 either."], "caution": "Some of these results are doubtful; see the notes after them.", "structure": {"cell": {"a": 3.549, "c": 6.62}, "sites": [["Ti", "2a", 0, 0, 0], ["Se", "2c", "1/3", "2/3", 0.25]], "relaxed_in": "r²SCAN", "starting_structure": "a measured one from the Crystallography Open Database"}, "values": {"conductivity_W_per_m_K": null}, "ground_state": {"method": "r²SCAN", "program": "our DFT code", "energy_above_hull_meV_per_atom": 34, "magnetic_order": "antiferromagnetic"}, "notes_on_the_results": {"notes": ["No conductivity was calculated, since the Boltzmann equation needs every phonon to be real.", "The imaginary modes weren't calculated again with more k-points, although too few can make one where the bands are steep.", "There are imaginary modes at 1 of the 6 wavevectors that were calculated. The lowest calculated mode is 48i cm⁻¹ at M. It has 70% of its kinetic energy on Ti and 30% on Se. Ti moves furthest. So in r²SCAN the crystal would distort at 0 K, but that functional can invent such a mode in a magnetic metal. In our test it gave a stable ferromagnet (hcp Co) a mode of about 250i cm⁻¹ in two codes, where PBEsol has a real one at 266 cm⁻¹.", "The remaining notes are on the crystal's structure and ground state.", "Its volume ends 6% larger and its cell's c ends 6% longer than in the measured structure from which it began, which is beyond the usual error.", "The crystal lies 34 meV per atom above another structure of this formula, one built by analogy with a form of TiS, in space group P-6m2.", "Only some starts reach its moments, and DFT often gives such a metal moments that the real one lacks, so this one's may not be real.", "In its magnetic order, a distortion strains the crystal by up to 0.4%, which is averaged out in the structure that is given."]}, "run_times": {"this_property": ["Our DFT code, r²SCAN single point, 22 runs (spin-polarised): from 16 s (8 atoms, 1,024 k-points) to 2.3 min (16 atoms, 512 k-points) on 16 vCPUs, summing to 32 min.", "phonopy, phonon spectrum and thermal properties from given force constants (4 atoms): 2 s on 4 vCPUs (AMD EPYC).", "phonopy, phonon density of states from given force constants (4 atoms): 1 s on 4 vCPUs (AMD EPYC).", "Together these used 8.6 vCPU-hours."]}}